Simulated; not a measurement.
{"formula": "YICl", "space_group": "C2/m", "property": "orbital make-up of the electronic states", "method": {"name": "r²SCAN+rVV10, with Löwdin's projections of the states", "program": "our DFT code", "known_error": "In our tests on 61 crystals, our DFT code and VASP agreed within 0.05 eV on a centre and 1 point on a share nine times in ten, but another choice of orbitals often changes a share by 10 to 60% of itself, and typically moves a centre by 0.1 eV, or by 0.3 for an early metal's d and 0.7 for a metal's p."}, "notes": ["Our DFT code projects the states on free atoms' orbitals, made orthogonal by Löwdin's method, and our own script averages over energy, so counts and shares are approximate.", "A shell's centre is the mean energy of the middle 80% of its filled states, over all its element's atoms, and its marks are the means around their 10% and 90% points. Its count includes its share of the bonds, so a formally empty shell has one too.", "Energies are from the valence-band top, and states are counted down to −17 eV. A shell may have gaps between its marks, so its centre is a mean and needn't be a level. Weight in a distant band can pull a mark far out, and the centre too.", "The shares of the highest filled and the lowest empty state are means over any states that are degenerate with them. Those within 0.3 eV can differ, since a flatter band nearby can outweigh that state.", "The rest of the states lies in shells that aren't named, such as most elements' outer s, or in no orbital, as between the atoms. Most metals' empty p shells aren't projected on, so their neighbours' counts and shares take in part of that weight.", "The d shell of Y is wide enough to take in part of the neighbours' states, so its weight in the filled states can be too high.", "These states are calculated without spin–orbit coupling, which would split I 5p.", "The remaining notes are on the crystal's structure and ground state.", "Without a U, the gap in r²SCAN+rVV10 of a compound with moments on an open d shell can be several times too narrow.", "r²SCAN+rVV10 can choose the wrong magnetic order, or give one to a crystal that really has none."], "values": {"filled_shells": {"Y 4d": {"electrons_per_atom": 1.9, "centre_eV": -3.03, "lower_mark_eV": -7.7, "upper_mark_eV": -0.1}, "I 5p": {"electrons_per_atom": 5.2, "centre_eV": -3.9, "lower_mark_eV": -5.0, "upper_mark_eV": -3.0}, "Cl 3p": {"electrons_per_atom": 5.4, "centre_eV": -5.61, "lower_mark_eV": -6.3, "upper_mark_eV": -4.4}}, "shares_within_0.3_eV_of_the_valence_band_top_percent": {"Y 4d": 76, "I 5p": 11, "Cl 3p": 5, "the rest": 9}, "shares_within_0.3_eV_of_the_conduction_band_bottom_percent": {"Y 4d": 86, "Cl 3p": 4, "I 5p": 4, "the rest": 6}, "shares_of_the_highest_filled_state_percent": {"Y 4d": 81, "I 5p": 11, "Cl 3p": 4, "the rest": 4}, "shares_of_the_lowest_empty_state_percent": {"Y 4d": 85, "Cl 3p": 5, "I 5p": 3, "the rest": 7}}, "structure": {"cell": {"a": 14.792, "b": 3.928, "c": 6.766, "beta": 106.86}, "sites": [["Y", "4i", 0.249, 0, 0.2833], ["I", "4i", 0.4101, 0, 0.6954], ["Cl", "4i", 0.154, 0, 0.8591]], "relaxed_in": "r²SCAN+rVV10", "starting_structure": "a calculated one from the Alexandria database"}, "ground_state": {"method": "r²SCAN+rVV10", "program": "our DFT code", "energy_above_hull_meV_per_atom": 44, "magnetic_order": "antiferromagnetic"}, "notes_on_the_results": {"notes": ["The remaining notes are on the crystal's structure and ground state.", "The crystal's relaxation began in space group P-1 with 6 atoms in the primitive cell, and ended within 0.03 Å of the higher symmetry of space group C2/m."]}, "run_times": {"this_property": ["Our DFT code, r²SCAN+rVV10 single point with density of states (12 atoms, 96 k-points, 525-point k-mesh for the density of states, spin-polarised): 1.8 min on 16 vCPUs (Intel Xeon)."]}}